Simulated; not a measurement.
{"title": "Next cycle's ligand exchange, on α-cristobalite SiO₂(101) with 4.9 single silanols per nm²: first GaMe₃ binds at O–H and loses Me as CH₄; then H₂O replaces the grafted group's Me with OH, releasing CH₄ (twice); and in this step ZnEt₂ binds at the grafted group's O–H and loses Et as C₂H₆", "sort": "next cycle's ligand exchange", "process": "Steps of this sort occur in a precursor's half-cycle of atomic layer deposition. These molecules and this surface are one of many combinations that were calculated for comparison, and need not be a working process.", "equation": "Ga–O–H* + ZnEt₂ → Ga–O–ZnEt* + C₂H₆", "notation": "A star marks what is bound to the surface. The atoms before a grafted atom count the surface's hydrogens that its ligands have taken, and it may be bonded to more. Me is methyl and Et is ethyl.", "surface": "α-cristobalite SiO₂(101) with 4.9 single silanols per nm², carrying the product of O–H* + GaMe₃ → O–GaMe₂* + CH₄, and then of O–GaMe₂* + H₂O → O–GaMe(OH)* + CH₄, and then of O–GaMe(OH)* + H₂O → O–Ga(OH)₂* + CH₄. Its Ga atom is bonded to one O and one OH of the face's own", "molecules": ["GaMe₃, trimethylgallium (TMGa)", "H₂O, water", "ZnEt₂, diethylzinc (DEZ)", "C₂H₆, ethane"], "series": [{"series": "on α-cristobalite SiO₂(101) with 4.9 single silanols per nm², at a grafted M–OH: ZnEt₂ binds at O–H and loses Et as C₂H₆", "what_changes": "the hydroxide or amide that is grafted beneath", "here": "Ga(OH)₂"}], "method": {"slab": "The slab was cut from the bulk crystal, with two sheets of tetrahedra. Its lowest layers are held at the bulk's places, and their cut bonds are capped with H. Its top was annealed with the learned potential PET-MAD-S 1.6, and r²SCAN+rVV10 then chose among several forms. The cell has r²SCAN+rVV10's own lattice constants. For this record DFT relaxed all but the 40 held atoms of the slab's 116 (GaSi₃₂H₁₇O₆₆), in a periodic cell of 12.86 by 12.86 Å at 99° (1.63 nm²) that is 27.5 Å high. Any DFT that went into making the slab beforehand, as for its lattice constants, was done in our DFT code, another plane-wave PAW code.", "dft": "Plane-wave PAW DFT in VASP 6.6.1, with a cutoff of 500 eV, the Γ point alone, Gaussian smearing of 0.01 eV and a dipole correction. Each gas is one molecule in a box, at the same cutoff. The PAW datasets are VASP's C_GW_new, Ga_d, H_GW, O_GW_new, Si and Zn_GW, whose projectors are applied in real space on slabs. Structures were converged on r²SCAN+rVV10's own forces, to 0.03 eV/Å unless a doubt says otherwise, by our optimiser, in which a learned potential only chooses the next point. Each energy is then a single point from a fresh start, with its total moment held at a whole number. Where a closed shell on a slab had orbitals that polarise easily, or a narrow gap, a start with opposed moments was tried too, and a triplet if that won, if the gap was narrow or, in r²SCAN+rVV10, if one atom had filled and empty levels close together. A molecule with a small gap was tried at other total moments. Other methods began from r²SCAN+rVV10's moments, and on a slab kept an open shell's total. The lowest state is given, and that search can miss a lower one. The values in HSE06-D3(BJ), rev-vdW-DF2 and RPBE are such single points on r²SCAN+rVV10's structures, and not those methods' own minima or saddles. RPBE has no dispersion term, so can put a state that dispersion binds, as it does a large adsorbed molecule, far too high. Short launches in RPBE start each run, seed its spins, and print the charges of r²SCAN+rVV10's orbitals, which they then hold still. Their energies and forces, of which VASP can warn, aren't used.", "search": "Paths were searched with the potential PET-MAD (PET-MAD-S 1.6, learned from r²SCAN without spin), with D3(BJ) added. From 6 choices of reacting atoms it relaxed 224 poses with the bonds half made, tried to climb from 32 of them to saddles, and drove the bonds from 20 other starts, and found 47 paths, repeats included. The choices were of these sorts: at an OH bonded to one Ga, with that group's own hydrogen; at an OH bonded to one Ga, with the proton of a neighbour, an OH bonded to one Ga. A second learned potential made 192 further searches for saddles and relaxed 200 poses of the adsorbed gas. The path that is given began as the second potential's proposal. 10 of the lowest paths were then tried in DFT. The record gives one that runs downhill from the gas if there is one, and otherwise the lowest, preferring those without side reactions. Each saddle has a negative curvature in DFT, and was followed down on both sides. A lower path, or another reaction altogether, may exist. Any barrier between the gas and the path's start wasn't searched for in DFT.", "zero_point_terms": "They are harmonic, from the vibrations of 18 atoms at and around the reacting bonds, with all the others held. Each is for r²SCAN+rVV10's own states, and needn't suit a method whose value is between others. DFT's are from central differences of 0.03 Å, which soften the turning of an X–H, so that a free H₂'s or HF's reads up to about 200i cm⁻¹. "}, "known_errors": ["This sort of step missed our check against measurements. Against 4 measured apparent activation energies, of silanes with silica's OH and of water with Al–CH₃, with zero-point terms added, r²SCAN+rVV10 was off by 0.27 eV on average (31% of their mean size), and too low in 2. On the same structures the error was 0.26 eV (30%) in HSE06-D3(BJ), 0.28 eV (33%) in rev-vdW-DF2, 0.48 eV (56%) in RPBE. Of 5 differences over 0.3 eV between those cases, r²SCAN+rVV10 had the right sign in 3, and was off by 0.45 eV (55%) on average. One reference was measured in supercritical CO₂, and one is our slope through two measured rates. No barrier of a metal precursor, or on a nitride, was checked. As a rough test of energies, one molecule's ligand exchanges in r²SCAN+rVV10 released this share of a whole cycle's measured heat, which includes the film's condensation: 72% for Al₂O₃. These checks, and any counts of repeated searches, are from calculations in our DFT code, another code. On our DFT code's structures for 81 cases, VASP's barriers and energies differed from that code's by a mean 0.016 eV in r²SCAN+rVV10 (1.4% of their mean size), by 0.009 eV or less in HSE06-D3(BJ) and RPBE (under 1%), and by 0.031 eV in rev-vdW-DF2 (3%). In the 38 quickest of 64 cases that were repeated whole, r²SCAN+rVV10's values differed by a median 0.013 eV (1%). But three of those searches ended with another path or site, and had values up to fourfold, or 1.5 eV, apart.", "In 97 random steps of this kind, searched with one potential, a second search with twice the tries found a path more than 0.1 eV lower, or one with no barrier, in 16, where barriers averaged 0.9 eV. Three slower ones hadn't ended, and neither search can find a mechanism that wasn't among its routes.", "In our DFT code, a finer k-mesh moved barriers and reaction energies by under 0.01 eV on average (under 1%), and by 0.17 eV at most.", "Energies are electronic ones, extrapolated to no smearing, with no zero-point, thermal or entropy terms and no spin–orbit coupling. They hold for this slab and coverage, and the slab's size wasn't varied for this case."], "doubts": ["Some of these results are doubtful; see the notes after them."], "reacting_bonds": {"site_and_mechanism": "at an OH bonded to one Ga, with that group's own hydrogen", "bonds_to_form": ["H116–C126", "Zn117–O114"], "bonds_to_break": ["O114–H116", "Zn117–C126"]}, "outcome": "One saddle was found on the path.", "values": [{"quantity": "barrier", "definition": "The energy of the saddle less that of the adsorbed complex. The path itself starts 0.11 eV above the latter, and no barrier between those two was calculated.", "eV": {"r²SCAN+rVV10": 0.94, "HSE06-D3(BJ)": 0.97, "rev-vdW-DF2": 0.84, "RPBE": 1.1}, "agreement": "The slab's 3 methods with dispersion span 0.13 eV, or 14% of r²SCAN+rVV10's value.", "zero_point_term_to_add_eV": {"r²SCAN+rVV10": -0.12}}, {"quantity": "saddle's energy from the gas", "definition": "The energy of the saddle less that of the reactants apart. It's negative where the saddle lies below the gas's level.", "eV": {"r²SCAN+rVV10": 0.13, "HSE06-D3(BJ)": 0.18, "rev-vdW-DF2": 0.26, "RPBE": 1.25}, "agreement": "The slab's 3 methods with dispersion agree on the sign, and span 0.13 eV, or 100% of r²SCAN+rVV10's value. RPBE, without dispersion, has the same sign as r²SCAN+rVV10.", "zero_point_term_to_add_eV": {"r²SCAN+rVV10": -0.07}}, {"quantity": "reverse barrier", "definition": "The energy of the saddle less that of the path's end.", "eV": {"r²SCAN+rVV10": 1.77, "HSE06-D3(BJ)": 1.78, "rev-vdW-DF2": 1.77, "RPBE": 1.87}, "agreement": "The slab's 3 methods with dispersion span 0.01 eV, or 1% of r²SCAN+rVV10's value.", "zero_point_term_to_add_eV": {"r²SCAN+rVV10": -0.14}}, {"quantity": "largest rise", "definition": "Each method's own largest rise from one state to a later one, between the reactants and the products, among the states that it calculated. In r²SCAN+rVV10 it's from the adsorbed complex to the saddle.", "eV": {"r²SCAN+rVV10": 0.94, "HSE06-D3(BJ)": 0.97, "rev-vdW-DF2": 0.84, "RPBE": 1.25}, "agreement": "The slab's 3 methods with dispersion span 0.13 eV, or 14% of r²SCAN+rVV10's value.", "zero_point_term_to_add_eV": {"r²SCAN+rVV10": -0.12}}, {"quantity": "adsorption energy", "definition": "The energy of the adsorbed complex less that of the reactants apart. It's negative where the gas binds, before it reacts. Only places near the reacting sites were searched.", "eV": {"r²SCAN+rVV10": -0.81, "HSE06-D3(BJ)": -0.79, "rev-vdW-DF2": -0.58, "RPBE": 0.15}, "agreement": "The slab's 3 methods with dispersion agree on the sign, and span 0.23 eV, or 28% of r²SCAN+rVV10's value. RPBE, without dispersion, has the opposite sign to r²SCAN+rVV10.", "zero_point_term_to_add_eV": {"r²SCAN+rVV10": 0.05}}, {"quantity": "reaction energy", "definition": "The energy of the products apart less that of the reactants apart. It's negative where the step releases energy. The surface after was relaxed from this path's end, and may not be in its lowest form.", "eV": {"r²SCAN+rVV10": -1.32, "HSE06-D3(BJ)": -1.29, "rev-vdW-DF2": -1.24, "RPBE": -0.84}, "agreement": "The slab's 3 methods with dispersion agree on the sign, and span 0.08 eV, or 6% of r²SCAN+rVV10's value. RPBE, without dispersion, has the same sign as r²SCAN+rVV10.", "zero_point_term_to_add_eV": {"r²SCAN+rVV10": 0.05}}, {"quantity": "reaction energy to the lowest product found", "definition": "The same equation's energy, to the lowest product of a separate search over sites and conformers, which a learned potential proposed and DFT relaxed. No path to that product was calculated. This case's series take this value. Its route or site, before it relaxed: at an OH on Ga, with the proton of a neighbour, an OH bonded to one Ga and one Si, with the protons on and beside the graft free to move. In it O97 is bonded to H115, Si73 and Zn117; O103 is bonded to Si81, Ga110 and Zn117; O104 is bonded to H112 and Si82; O111 is bonded to H113 and Ga110; H112 is bonded to O104; H113 is bonded to O111; O114 is bonded to H116, Ga110 and Zn117; H115 is bonded to O97; H116 is bonded to O114; Zn117 is bonded to C126, O103, O114 and O97.", "eV": {"r²SCAN+rVV10": -2.22, "HSE06-D3(BJ)": -2.14, "rev-vdW-DF2": -1.92, "RPBE": -1.49}, "agreement": "The slab's 3 methods with dispersion agree on the sign, and span 0.30 eV, or 14% of r²SCAN+rVV10's value. RPBE, without dispersion, has the same sign as r²SCAN+rVV10."}, {"quantity": "reaction energy before anything leaves", "definition": "The energy of the path's end less that of the reactants apart.", "eV": {"r²SCAN+rVV10": -1.64, "HSE06-D3(BJ)": -1.6, "rev-vdW-DF2": -1.51, "RPBE": -0.62}, "agreement": "The slab's 3 methods with dispersion agree on the sign, and span 0.13 eV, or 8% of r²SCAN+rVV10's value. RPBE, without dispersion, has the same sign as r²SCAN+rVV10.", "zero_point_term_to_add_eV": {"r²SCAN+rVV10": 0.07}}, {"quantity": "desorption energy of what leaves", "definition": "The energy of the products apart less that of the path's end. It includes the surface's relaxation afterwards, and no barrier to it was searched for.", "eV": {"r²SCAN+rVV10": 0.32, "HSE06-D3(BJ)": 0.31, "rev-vdW-DF2": 0.27, "RPBE": -0.22}, "agreement": "The slab's 3 methods with dispersion agree on the sign, and span 0.05 eV, or 16% of r²SCAN+rVV10's value. RPBE, without dispersion, has the opposite sign to r²SCAN+rVV10.", "zero_point_term_to_add_eV": {"r²SCAN+rVV10": -0.02}}], "rate_constants": {"about": "log₁₀ of rates in s⁻¹ over one saddle at one site, by harmonic transition-state theory. Each takes its method's energies, and r²SCAN+rVV10's quantum vibrations of the atoms that the zero-point terms cover, with those under 50 cm⁻¹ raised to that. The spread is that of the methods with dispersion. It isn't the whole error, since tunnelling, other paths, anharmonic motion and the other atoms' entropy are left out. None is given where a barrier is too low for the theory, or from a molecule that the method binds by under 3kT. They haven't been checked against measurements, and aren't rates of growth or etching.", "tables": [{"of": "From the gas over the saddle. It's for a free site and an ideal gas at 1 Torr, and holds while adsorbed molecules mostly desorb again. None is given where they would mostly fill the site.", "rates": [{"celsius": 100, "log10_per_second": {"r²SCAN+rVV10": -1.0, "HSE06-D3(BJ)": -1.7, "rev-vdW-DF2": -2.7, "RPBE": -16.2}, "spread_in_decades": 1.7}, {"celsius": 200, "log10_per_second": {"r²SCAN+rVV10": -0.7, "HSE06-D3(BJ)": -1.3, "rev-vdW-DF2": -2.1, "RPBE": -12.7}, "spread_in_decades": 1.4}, {"celsius": 300, "log10_per_second": {"r²SCAN+rVV10": -0.5, "HSE06-D3(BJ)": -0.9, "rev-vdW-DF2": -1.6, "RPBE": -10.4}, "spread_in_decades": 1.1}, {"celsius": 400, "log10_per_second": {"r²SCAN+rVV10": -0.3, "HSE06-D3(BJ)": -0.7, "rev-vdW-DF2": -1.3, "RPBE": -8.7}, "spread_in_decades": 1.0}]}, {"of": "From the adsorbed complex over the saddle. The molecule can desorb instead, so this doesn't rank gases by how readily they react.", "rates": [{"celsius": 100, "log10_per_second": {"r²SCAN+rVV10": 1.7, "HSE06-D3(BJ)": 1.3, "rev-vdW-DF2": 3.1, "RPBE": null}, "spread_in_decades": 1.8}, {"celsius": 200, "log10_per_second": {"r²SCAN+rVV10": 4.1, "HSE06-D3(BJ)": 3.8, "rev-vdW-DF2": 5.2, "RPBE": null}, "spread_in_decades": 1.4}, {"celsius": 300, "log10_per_second": {"r²SCAN+rVV10": 5.6, "HSE06-D3(BJ)": 5.4, "rev-vdW-DF2": 6.6, "RPBE": null}, "spread_in_decades": 1.2}, {"celsius": 400, "log10_per_second": {"r²SCAN+rVV10": 6.7, "HSE06-D3(BJ)": 6.5, "rev-vdW-DF2": 7.5, "RPBE": null}, "spread_in_decades": 1.0}]}, {"of": "Backwards from the path's end over the saddle. The molecule can desorb instead, so this doesn't rank gases by how readily they react.", "rates": [{"celsius": 100, "log10_per_second": {"r²SCAN+rVV10": -10.4, "HSE06-D3(BJ)": -10.5, "rev-vdW-DF2": -10.4, "RPBE": null}, "spread_in_decades": 0.1}, {"celsius": 200, "log10_per_second": {"r²SCAN+rVV10": -5.7, "HSE06-D3(BJ)": -5.8, "rev-vdW-DF2": -5.7, "RPBE": null}, "spread_in_decades": 0.1}, {"celsius": 300, "log10_per_second": {"r²SCAN+rVV10": -2.7, "HSE06-D3(BJ)": -2.8, "rev-vdW-DF2": -2.7, "RPBE": null}, "spread_in_decades": 0.1}, {"celsius": 400, "log10_per_second": {"r²SCAN+rVV10": -0.6, "HSE06-D3(BJ)": -0.6, "rev-vdW-DF2": -0.6, "RPBE": null}, "spread_in_decades": 0.0}]}]}, "notes": ["In the search for the lowest product the protons around the graft could move. So its bridging O usually keeps an H, with a neighbouring group having lost one instead, and the graft can gain a further bond to the surface. The equation shows neither.", "HSE06-D3(BJ)'s exact exchange is on VASP's coarser grid (PRECFOCK = Fast). "], "states": {"about": "All of these are r²SCAN+rVV10's, unless a key names another method. An atom's number is its place in the cell, and a bonded neighbour is any atom within about 1.3 times the sum of the covalent radii, which at a saddle can be a mere contact. Energies count from the surface before the step, with any arriving gas far away. An imaginary wavenumber is from DFT's curvature along a direction that the optimiser's model gave, so its size is roughly a lower limit. Stiff vibrations are the harmonic ones above 1300 cm⁻¹, of the atoms around the reacting bonds alone. A slab's gap and edges are those of the whole thin slab at its k-points, surface states and underside included, so they aren't the material's own. Where a molecule has no bound empty level, its LUMO is a state of its box. The dipole is the whole cell's, and is positive where its positive end is on top. Bader's charges are from VASP's smooth valence density, in basins that critic2 found, and in tests lay up to 0.23 e from those of our DFT code (about 6% of Si's, and 10% of H's). ", "in_order": [{"state": "the surface before the step", "is": "a minimum", "lengths_Å": {"O114–H116": 0.96}, "stiff_vibrations_per_cm": [3814], "bonded_neighbours_Å": {"O114": "H116 0.96, Ga110 1.82", "H116": "O114 0.96"}, "bader_charges_e": {"O114": -1.28, "H116": 0.64}, "gap_eV": {"r²SCAN+rVV10": 6.05, "HSE06-D3(BJ)": 7.13}, "band_edges_from_the_vacuum_eV": {"r²SCAN+rVV10": {"highest_filled": -7.76, "lowest_empty": -1.7}, "HSE06-D3(BJ)": {"highest_filled": -8.66, "lowest_empty": -1.53}}, "dipole_e_Å": 0.15}, {"state": "the arriving gas", "is": "a molecule of ZnC₄H₁₀", "lengths_Å": {"Zn117–C126": 1.93}, "bonded_neighbours_Å": {"Zn117": "C119 1.93, C126 1.93", "C126": "H131 1.10, H130 1.10, C125 1.53, Zn117 1.93"}, "bader_charges_e": {"Zn117": 0.74, "C126": -0.28}, "homo_lumo_gap_eV": {"r²SCAN+rVV10": 5.14, "HSE06-D3(BJ)": 5.56}}, {"state": "the adsorbed complex", "is": "a minimum off the path, the lowest that was found with the gas whole, which may lie at another site", "energy_eV": -0.81, "lengths_Å": {"Zn117–C126": 1.98, "Zn117–O114": 2.2, "C126–H107": 1.98}, "bonded_neighbours_Å": {"H107": "O103 0.99", "O114": "H116 0.96, Ga110 1.82, Zn117 2.20", "Zn117": "C119 1.97, C126 1.98, O114 2.20", "C126": "H130 1.10, H131 1.10, C125 1.54, Zn117 1.98"}, "bader_charges_e": {"H107": 0.7, "O114": -1.31, "Zn117": 0.87, "C126": -0.36, "sum over the atoms from the gas": 0.04}, "gap_eV": {"r²SCAN+rVV10": 4.09, "HSE06-D3(BJ)": 4.84}, "dipole_e_Å": 0.13}, {"state": "the path's start", "is": "a minimum", "energy_eV": -0.7, "lengths_Å": {"H116–C126": 2.53, "Zn117–O114": 3.1, "O114–H116": 0.97, "Zn117–C126": 1.94}}, {"state": "the saddle", "is": "a saddle", "energy_eV": 0.13, "lengths_Å": {"H116–C126": 1.45, "Zn117–O114": 2.04, "O114–H116": 1.24, "Zn117–C126": 2.15}, "angles_deg": {"O114–H116–C126": 166, "Zn117–C126–H116": 55, "H116–O114–Zn117": 60, "C126–Zn117–O114": 79}, "imaginary_wavenumber_per_cm": 1297, "bonded_neighbours_Å": {"O114": "H116 1.24, Ga110 1.78, Zn117 2.04", "H116": "O114 1.24, Zn117 1.78", "Zn117": "H116 1.78, C119 1.95, C126 2.15, O114 2.04", "C126": "H130 1.10, H131 1.10, C125 1.53, Zn117 2.15"}, "bader_charges_e": {"O114": -1.25, "H116": 0.44, "Zn117": 0.93, "C126": -0.39}, "gap_eV": {"r²SCAN+rVV10": 4.11, "HSE06-D3(BJ)": 4.89}, "dipole_e_Å": 0.18}, {"state": "the path's end", "is": "a minimum", "energy_eV": -1.64, "lengths_Å": {"H116–C126": 1.09, "Zn117–O114": 1.78, "O114–H116": 3.11, "Zn117–C126": 3.5}, "bonded_neighbours_Å": {"O114": "Ga110 1.76, Zn117 1.78", "H116": "C126 1.09", "Zn117": "O114 1.78, C119 1.91", "C126": "H130 1.09, H116 1.09, H131 1.10, C125 1.52"}, "bader_charges_e": {"O114": -1.23, "H116": -0.01, "Zn117": 0.95, "C126": 0.09}, "gap_eV": {"r²SCAN+rVV10": 4.81, "HSE06-D3(BJ)": 5.54}, "dipole_e_Å": 0.03}, {"state": "the surface after the step", "is": "a minimum", "lengths_Å": {"Zn117–O114": 1.79}, "bonded_neighbours_Å": {"O114": "Ga110 1.76, Zn117 1.79", "Zn117": "O114 1.79, C119 1.92"}, "bader_charges_e": {"O114": -1.24, "Zn117": 0.95}, "gap_eV": {"r²SCAN+rVV10": 4.76, "HSE06-D3(BJ)": 5.49}, "band_edges_from_the_vacuum_eV": {"r²SCAN+rVV10": {"highest_filled": -6.5, "lowest_empty": -1.74}, "HSE06-D3(BJ)": {"highest_filled": -7.02, "lowest_empty": -1.53}}, "dipole_e_Å": 0.02}, {"state": "the leaving gas", "is": "a molecule of C₂H₆", "lengths_Å": {"H116–C126": 1.09}, "bonded_neighbours_Å": {"H116": "C126 1.09", "C126": "H131 1.09, H130 1.09, H116 1.09, C125 1.52"}, "bader_charges_e": {"H116": -0.07, "C126": 0.11}, "homo_lumo_gap_eV": {"r²SCAN+rVV10": 8.34, "HSE06-D3(BJ)": 8.76}}]}, "structures": {"about": "Positions in Å of the reacting groups and the atoms that hold them, with the vacuum along +z. The slab is periodic in its plane, so two bonded atoms may be printed a cell apart. The minima and saddles are r²SCAN+rVV10's.", "the path's start": "Ga110 2.81 11.45 14.97; O114 3.16 9.99 15.95; H116 2.34 9.64 16.34; Zn117 1.79 7.22 15.67; C118 3.05 4.74 16.18; C119 3.27 6.02 15.35; H120 3.86 4.02 16.05; H121 2.98 4.96 17.25; H122 2.12 4.23 15.90; H123 3.35 5.75 14.29; H124 4.24 6.45 15.64; C125 -0.67 8.89 15.35; C126 0.26 8.20 16.36; H127 -1.55 9.31 15.84; H128 -0.16 9.71 14.83; H129 -1.03 8.20 14.59; H130 0.57 8.92 17.13; H131 -0.31 7.44 16.92", "the saddle": "Ga110 2.76 11.45 14.99; O114 2.88 10.04 16.07; H116 1.77 9.61 16.43; Zn117 2.43 8.05 15.89; C118 2.49 5.21 16.20; C119 3.23 6.33 15.46; H120 2.88 4.22 15.93; H121 2.57 5.32 17.28; H122 1.42 5.22 15.95; H123 3.17 6.15 14.38; H124 4.30 6.29 15.73; C125 -0.45 9.05 15.60; C126 0.59 8.81 16.70; H127 -1.48 8.91 15.96; H128 -0.38 10.06 15.20; H129 -0.32 8.37 14.75; H130 0.42 9.48 17.55; H131 0.47 7.81 17.14", "the path's end": "Ga110 2.73 11.47 15.07; O114 3.36 10.11 15.99; H116 0.35 10.22 16.74; Zn117 3.09 8.37 15.74; C118 1.79 5.84 16.49; C119 2.91 6.46 15.66; H120 1.78 4.74 16.38; H121 1.90 6.05 17.56; H122 0.80 6.21 16.19; H123 2.79 6.20 14.60; H124 3.88 6.06 15.96; C125 -0.52 8.72 15.42; C126 -0.13 9.23 16.80; H127 -1.01 7.74 15.48; H128 -1.22 9.41 14.93; H129 0.35 8.62 14.77; H130 -0.99 9.33 17.46; H131 0.58 8.56 17.29"}, "notes_on_the_results": {"doubts": ["The prepared hydroxide is metastable. "]}, "run_times": ["search for the lowest product with the learned potential PET-MAD and D3(BJ), 4 runs (121 to 131 atoms): 587 to 689 s each on 16 vCPUs (AMD EPYC).", "first guesses at the step's saddles with the learned potential PET-MAD and D3(BJ), 4 runs (121 to 131 atoms): 324 to 691 s each on 16 vCPUs (AMD EPYC, Intel Xeon).", "relaxations with a learned potential, and not DFT, 5 runs (116 to 131 atoms): 31 to 51 s each on one shared H100.", "checks of the proposed structures with the learned potential PET-MAD and D3(BJ), 5 runs (121 to 131 atoms): 53 to 259 s each on 8 vCPUs (AMD EPYC, Intel Xeon).", "r²SCAN+rVV10 relaxation in VASP, with the learned potential PET-MAD choosing the steps, 26 runs (112 to 131 atoms): 328 to 2,650 s each on 32 vCPUs (AMD EPYC, Intel Xeon).", "r²SCAN+rVV10 single point in VASP, after a rough start in RPBE, 29 runs (112 to 131 atoms): 240 to 1,339 s each on 32 vCPUs (AMD EPYC, Intel Xeon).", "r²SCAN+rVV10 relaxation of a molecule in VASP, with the learned potential PET-MAD choosing the steps, 7 runs (3 to 15 atoms): 92 to 7,446 s each on 8 vCPUs (AMD EPYC, Intel Xeon).", "r²SCAN+rVV10 single point of a molecule in VASP, after a rough start in RPBE, 5 runs (3 to 15 atoms): 86 to 295 s each on 8 vCPUs (AMD EPYC, Intel Xeon).", "search for the step's paths with the learned potential PET-MAD and D3(BJ) (131 atoms): 6,386 s on 16 vCPUs (AMD EPYC).", "searches for saddles and their ends with a learned potential, and not DFT, 3 runs (131 atoms): 35 to 204 s each on one shared H100.", "turning groups about their bonds, with no energies: 3 s on 4 vCPUs (Intel Xeon).", "r²SCAN+rVV10 search for saddles and their ends in VASP, with the learned potential PET-MAD choosing the steps (131 atoms): 24,310 s on 32 vCPUs (Intel Xeon).", "relaxations with the learned potential PET-MAD and D3(BJ), 2 runs (123 atoms): 92 to 194 s each on 16 vCPUs (AMD EPYC, Intel Xeon).", "rev-vdW-DF2 single point in VASP, after a rough start in RPBE, 6 runs (116 to 131 atoms): 229 to 1,118 s each on 16 vCPUs (AMD EPYC, Intel Xeon).", "RPBE single point in VASP, after a rough start in RPBE, 6 runs (116 to 131 atoms): 209 to 1,028 s each on 16 vCPUs (AMD EPYC, Intel Xeon).", "HSE06-D3(BJ) single point in VASP, after a rough start in RPBE, 6 runs (116 to 131 atoms): 505 to 1,061 s each on 32 vCPUs (AMD EPYC, Intel Xeon).", "rev-vdW-DF2 single point of a molecule in VASP, after a rough start in RPBE, 2 runs (8 to 15 atoms): 69 to 184 s each on 8 vCPUs (AMD EPYC, Intel Xeon).", "RPBE single point of a molecule in VASP, after a rough start in RPBE, 2 runs (8 to 15 atoms): 28 to 129 s each on 8 vCPUs (AMD EPYC).", "HSE06-D3(BJ) single point of a molecule in VASP, after a rough start in RPBE, 2 runs (8 to 15 atoms): 27 to 168 s each on 8 vCPUs (AMD EPYC).", "r²SCAN+rVV10 force constants by finite differences in VASP, 5 runs (116 to 131 atoms): 2,157 to 19,011 s each on 32 vCPUs (AMD EPYC, Intel Xeon).", "r²SCAN+rVV10 force constants by finite differences in VASP, 2 runs (8 to 15 atoms): 2,198 to 8,311 s each on 8 vCPUs (AMD EPYC, Intel Xeon)."]}